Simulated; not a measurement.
{"formula": "PuNCl", "space_group": "R-3m", "property": "relaxed structure and formation energy", "method": {"name": "r²SCAN+rVV10", "program": "dft", "known_error": "On compounds of Pa to Cm in our tests, with or without rVV10, it missed over 50 measured formation enthalpies by 0.07 to 0.08 eV per atom and 147 volumes by 2.2% on average."}, "notes": ["A learned potential took the relaxation's first steps, and DFT finished it. No distortion of lower symmetry was looked for, except any that an order of spins or orbitals brings, so the crystal may be unstable against one.", "In our tests the cohesive energies of Th to Cm missed by up to 1 eV per atom.", "The density takes Pu's mass number as 244.", "The formation energy is relative to distorted δ-Pu (not its usual form, antiferromagnetic in r²SCAN+rVV10, unlike the real metal), N₂ molecules and Cl₂ molecules.", "A partly filled 5f shell has several states in r²SCAN, and a calculation can end in one that is up to 0.1 eV per atom above the lowest, with another gap and another ranking of the magnetic orders.", "The moments on plutonium are the spins alone, without the orbital moment, which opposes the spin and is usually as large or larger. The real moments on plutonium, and their order, may be quite different, or they may vanish.", "Plutonium has no stable isotope, so this crystal is radioactive.", "r²SCAN+rVV10 can choose the wrong magnetic order, or give one to a crystal that really has none."], "caution": "Some of these results are doubtful; see the notes after them.", "structure": {"cell": {"a": 3.831, "c": 27.995}, "sites": [["Pu", "6c", 0, 0, 0.2168], ["N", "6c", 0, 0, 0.1367], ["Cl", "6c", 0, 0, 0.3852]], "relaxed_in": "r²SCAN+rVV10", "before_relaxation": {"source": "a calculated one, made by putting other elements into a structure from the Materials Project or the Crystallography Open Database and relaxing it with the learned potential PET-OMat", "space_group": "R-3m", "cell": {"a": 3.795, "c": 29.619}, "sites": [["Pu", "6c", 0, 0, 0.2139], ["N", "6c", 0, 0, 0.1387], ["Cl", "6c", 0, 0, 0.3917]]}}, "values": {"formation_energy_eV_per_atom": -1.965, "cohesive_energy_eV_per_atom": 5.24, "band_gap_eV": 0.56, "gap_is_direct": false, "least_direct_gap_eV": 0.64, "density_g_per_cm3": 8.22, "volume_Å3_per_atom": 19.77, "magnetic_order": "ferromagnetic", "kind_of_order_is_decided_in_this_method": false, "net_moment_μB_per_formula_unit": 4.0, "dimensions_of_bonding": 2, "is_polar": false, "nearest_neighbours_Å": {"Pu–N": 2.24, "Pu–Cl": 2.86}, "neighbours": {"Pu": "4 N (1 at 2.24 and 3 at 2.28 Å) and 3 Cl at 2.86 Å", "N": "4 Pu (1 at 2.24 and 3 at 2.28 Å)", "Cl": "3 Pu at 2.86 Å"}, "shortest_distances_of_other_pairs_Å": {"Pu–Pu": 3.57}}, "notes_on_the_results": {"notes": ["Through its 4 N and 3 Cl, Pu shares edges with 9 Pu.", "The strongest bonds, judged by their lengths, form layers, and the shortest contact between those is Cl–Cl at 3.65 Å.", "No energy above the hull was calculated in this method.", "The magnetic order is undecided, since the lowest states are too close to rank with confidence.", "An order of the f orbitals strains the crystal by up to 0.6% and shifts atoms by up to 0.04 Å, which is averaged out in the structure that is given. Before that averaging, half of Pu has 4 N (2 at 2.25, 1 at 2.28 and 1 at 2.33 Å) and half has 4 N (1 at 2.24 and 3 at 2.28 Å).", "The band gap is indirect, from a point near k = (0.37, 0.22, 0.45) to a point near k = (0.12, 0.44, 0.05). Both edges of the gap belong to the majority spin. The least direct gap within one spin lies at a point near k = (0.36, 0.21, 0.57). r²SCAN puts the filled 5f levels of plutonium too high and the empty ones too low, so the real gap may be much wider than r²SCAN's, as it was by 1.5 to 2 eV in our tests of three dioxides. Here k is in the reciprocal axes of the conventional cell.", "The f electrons can settle in several states here, and a plain start needn't reach the lowest. So after a first relaxation and search of the magnetic orders, the DFT code searched for it, on coarse settings and with no symmetry imposed. The r²SCAN+rVV10 structure and order were then found again, starting from that search's orbitals, which may have less symmetry than the structure that is given. A lower state may still exist, as in a larger cell. Each search of the orbitals was also tried with a negligible U, of 10⁻⁶ eV, which can change where it ends. The crystal isn't compared with competing phases, since their orbitals weren't searched in that way. Even so, it lies at least about 8 meV per atom above another structure of this formula, one built by analogy with a form of UNCl. The ground state wasn't run with spin–orbit coupling, since such a run can't be started from chosen orbitals here."]}, "run_times": {"relaxation_and_ground_state": ["r²SCAN+rVV10 single point, 35 runs (spin-polarised): from 25 s (6 atoms, 200 k-points, light settings) to 15 min (24 atoms, 48 k-points, light settings) on 4 vCPUs, summing to 2.5 h.", "r²SCAN+rVV10 single point, 16 runs (spin-polarised, light settings): from 21 s (12 atoms, 200 k-points) to 3.8 min (24 atoms, 400 k-points) on 16 vCPUs, summing to 14 min.", "r²SCAN+rVV10 relaxation, 10 runs (spin-polarised): from 77 s (12 atoms, 256 k-points, 2 steps) to 6.8 min (12 atoms, 160 k-points, 2 steps) on 16 vCPUs, summing to 30 min.", "r²SCAN+rVV10 relaxation (24 atoms, 40 k-points, spin-polarised, 18 steps): 26 min on 32 vCPUs (Intel Xeon).", "r²SCAN+rVV10 relaxation, 2 runs (6 atoms, spin-polarised): 28 min (320 k-points, 6 steps) and 45 min (192 k-points, 16 steps) on 4 vCPUs (Intel Xeon).", "r²SCAN+rVV10 relaxation, with its SCF unconverged (24 atoms, 40 k-points, spin-polarised): 1.9 min on 16 vCPUs (AMD EPYC).", "r²SCAN+rVV10 search for the lowest filling of the orbitals, 6 runs (spin-polarised, light settings): from 60 s (6 atoms, 30 k-points) to 3.6 min (12 atoms, 16 k-points) on 4 vCPUs (Intel Xeon), summing to 13 min.", "r²SCAN+rVV10 single point with band energies, 2 runs (6 atoms, 320 k-points, spin-polarised): 6.9 min (bands at 54 k-points) and 9.9 min (bands at 527 k-points) on 4 vCPUs (Intel Xeon).", "Together these used 43 vCPU-hours."]}}